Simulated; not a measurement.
{"formula": "Li8FeO6", "space_group": "P-1", "property": "refractive index and optical absorption", "method": {"name": "r²SCAN+U by independent particles, moved to HSE06's gap, without excitons, local fields, phonons or spin–orbit coupling", "program": "dft", "known_error": "We have no test on magnets, and in our tests on 54 other crystals with direct gaps over 1.2 eV, it missed the refractive index measured below the gap by 3% on average."}, "notes": ["The onsets share the error of HSE06's gap. In our tests on 44 magnetic insulators of 3d metals, HSE06 missed the measured gap, mostly an edge of absorption, by 0.7 eV on average, and was usually too wide.", "The remaining notes are on the crystal's structure and ground state.", "In our tests on oxides, the gap in r²SCAN with a U missed measured ones by 0.5 eV on average, and was about as often too wide as too narrow.", "r²SCAN+U can choose the wrong magnetic order, or give one to a crystal that really has none."], "caution": "Some of these results are doubtful; see the notes after them.", "structure": {"cell": {"a": 5.247, "b": 5.289, "c": 5.734, "alpha": 62.78, "beta": 89.96, "gamma": 63.48}, "sites": [["Li", "2i", 0.1005, 0.4172, 0.341], ["Li", "2i", 0.231, 0.8676, 0.6429], ["Li", "2i", 0.3727, 0.3091, 0.0249], ["Li", "2i", 0.4868, 0.7425, 0.3581], ["Fe", "1a", 0, 0, 0], ["O", "2i", 0.1028, 0.126, 0.2312], ["O", "2i", 0.2175, 0.1543, 0.7642], ["O", "2i", 0.4008, 0.5104, 0.2402]], "relaxed_in": "r²SCAN+U (U = 2.5 eV on Fe)", "starting_structure": "a calculated one from the Alexandria database"}, "values": {"refractive_index_at_long_wavelengths": 2.01, "electronic_permittivity": 4.04, "refractive_index_at_589_nm": 2.21, "refractive_index_at_589_nm_by_polarisation": {"at 61° from b": 1.92, "at 23° from c": 2.31, "at 36° from a": 2.36}, "birefringence_at_long_wavelengths": 0.259, "birefringence_at_589_nm": 0.442, "abbe_number": null, "onset_of_direct_absorption_at_1_per_μm_eV": 2.57, "onset_above_band_gap_eV": 0.43, "onset_of_direct_absorption_at_10_per_μm_eV": 2.61, "direct_absorption_at_589_nm_per_μm": 0, "efficiency_of_an_ideal_solar_cell_0.5_μm_thick_by_direct_absorption_percent": 11.1}, "ground_state": {"method": "r²SCAN+U", "program": "dft", "energy_above_hull_meV_per_atom": 28, "magnetic_order": "antiferromagnetic"}, "notes_on_the_results": {"notes": ["Every transition is moved up by 1.14 eV, which makes the least direct gap 2.20 eV, as in HSE06. The band gap in HSE06 is 2.14 eV, and without phonons nothing is absorbed between the two.", "The transition across r²SCAN+U's least direct gap is forbidden or nearly so: its Kane energy 2|p|²/m is under 0.01 eV. No transition at that point up to 3.0 eV higher has a mean Kane energy of 1 eV.", "Direct absorption that is under 1 per μm, but can still matter in a thick piece, begins at the least direct gap of 2.20 eV.", "Some polarisation reaches 1 per μm at 2.56 eV, and at 2.64 eV all of them do, a spread of 0.08 eV. The first polarisation lies at 26° from a and the last at 56° from b, 90° apart.", "Up to 9 eV, the mean ε₂, smoothed by 0.1 eV, has peaks of 2.5 at 2.7 eV, 2.5 at 4.1 eV, 4.6 at 4.8 eV and 1.6 at 7.8 eV.", "The mean index rises by 0.4825 from 656 to 486 nm, for an Abbe number of 2.5, which doesn't count, since the crystal absorbs at or near those wavelengths.", "Sunlight (AM1.5G) offers 11.8 mA/cm² above the band gap of 2.14 eV, of which a film 500 nm thick on a mirror, with no reflection at its front, absorbs 6.6 by direct transitions. With only the radiative loss of a perfect absorber with that gap, a film's efficiency would be 11.1%. That is as uncertain as the absorption near the edge.", "The shift exceeds the gap that it corrects, so the strength of the absorption near the edge is uncertain. Where that absorption is strong, the index is uncertain too, even at long wavelengths. In a magnet one shift for all transitions is crude, and those within an ion's own shell, which colour many such crystals, are missing."]}, "run_times": {"this_property": ["HSE06 single point with band energies (30 atoms, 32 k-points, bands at 6 k-points, spin-polarised): 43 s on 16 vCPUs (Intel Xeon).", "r²SCAN+U single point with independent-particle optics (30 atoms, 196 k-points, 152 bands, k·p interpolation between the k-points, spin-polarised): 98 s on 16 vCPUs (Intel Xeon).", "r²SCAN+U single point with independent-particle optics (30 atoms, 196 k-points, 1 k-point for the optics, 46 empty bands, spin-polarised): 85 s on 16 vCPUs (Intel Xeon).", "Together these used 60 vCPU-minutes."]}}